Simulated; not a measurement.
{"formula": "Ti6Sn2O", "space_group": "P-3m1", "property": "dilute substitutional solute", "of": {"solute": "Pd"}, "method": {"name": "r²SCAN supercell, relaxed in a fixed cell and corrected for its strain", "program": "dft", "known_error": "In pure non-magnetic metals, plain r²SCAN missed 22 measured heats of solution by 0.13 eV on average and up to 0.5, 32 changes of volume by 0.6 Å³ and up to 3.8, with transition metals' the worst, and 18 bindings with a vacancy by 0.07 eV and up to 0.2, and all three heats at saturation were 0.3 to 0.7 eV too high; no compound was checked; no magnet was checked in this functional."}, "notes": ["One atom of Pd took the place of one of Sn or Ti or O in an antiferromagnetic supercell of 54 atoms that repeats every 9.6 Å, and the atoms were relaxed in the fixed cell. Each of three unlike sites was calculated.", "The values leave out spin–orbit coupling."], "caution": "Some of these results are doubtful; see the notes after them.", "values": {"replaces": "Sn", "heat_of_solution_from_its_element_eV": -0.55, "chemical_potential_of_the_replaced_atom_for_that_heat_from_its_element_eV": -1.06, "heat_of_solution_at_saturation_eV": 0.62, "change_of_volume_Å3_per_solute_atom": -6.1}, "structure": {"cell": {"a": 5.91, "c": 4.783}, "sites": [["Ti", "6i", 0.1644, 0.8356, 0.2615], ["Sn", "2d", "1/3", "2/3", 0.7562], ["O", "1a", 0, 0, 0]], "relaxed_in": "r²SCAN", "starting_structure": "a guess, made by putting other elements into another crystal's structure, and relaxing or resizing it with learned potentials"}, "ground_state": {"method": "r²SCAN", "program": "dft", "energy_above_hull_meV_per_atom": 0, "magnetic_order": "antiferromagnetic", "kind_of_order_is_decided_in_this_method": false}, "notes_on_the_results": {"notes": ["Its heat of solution on Sn is −0.55 eV, counted from fcc Pd (space group Fm-3m, ferromagnetic in r²SCAN, unlike the real metal; the moments lower that metal by about 10 meV per Pd atom), so dissolving it gives off heat. That is for the growth of the host that favours the solute most, with a chemical potential, counted from the element at 0 K, of −1.06 eV for Sn, in equilibrium with solid Ti₃O from the Materials Project and solid Ti₃Sn from the Materials Project. The heat would be −0.34 eV on Ti and 1.87 eV on O, in the growth that favours each. So those differences needn't be site preferences. The Pd prefers the site of Sn to that of Ti by 0.56 eV where the host is grown poorest in Sn, the site of Ti to that of Sn by 0.50 eV where it is poorest in Ti, and the site of Sn to that of Ti by 0.47 eV where it is poorest in O. At saturation the heat on Sn is 0.62 eV, with chemical potentials, counted from the elements at 0 K, of −1.01 eV for Pd and −0.92 eV for Sn, in equilibrium with solid Ti₂O (structure by analogy) and solid Ti₂Pd from the Materials Project. That heat depends on how stable solid Ti₂O really is, for which only a predicted structure was used. The higher the heat at saturation, the less dissolves.", "With the Pd on Sn, relaxing moves the nearest atoms: 12 Ti by 0.03 Å inwards on average. The Pd ends 0.04 Å off the site, and as nearest neighbours has 12 Ti at 2.87 to 2.96 Å. By the cell's stress and the host's bulk modulus, each atom of Pd would shrink the crystal by 6.1 Å³, or 38% of a mean atom's volume. For the fixed cell's strain, 0.01 eV has been taken off its energy there. The Pd itself has next to no moment. The cell has a net moment of 1.31 μB.", "On Ti the Pd would change the volume by +0.5 Å³, and has 1 O at 2.66 Å, 8 Ti at 2.77 to 3.12 Å and 4 Sn at 2.77 to 2.96 Å.", "With the Pd on O, a check fails. It changes the moments of atoms over 5.7 Å away by up to 0.5 μB, so the supercell has left the crystal's magnetic state. That bears only on a much dearer site's figure.", "No site between the atoms was calculated. Each cell was relaxed again after the Pd had been pushed 0.3 Å off its place, so that no symmetry could hold it. That lowered the cell's energy by 0.60 eV for the lone Pd on O, and the results above are for that form. That relaxation also gained 0.06 eV for the lone Pd on Sn, but a later run or check failed there, so the results above leave that out. A lower form may still have been missed. Zero-point motion and the entropy of vibrations are left out.", "The remaining notes are on the crystal's structure and ground state.", "The magnetic order is undecided, since the lowest states are too close to rank with confidence. Only some starts reach its moments, and DFT often gives such a metal moments that the real one lacks, so this one's may not be real."]}, "run_times": {"this_property": ["Choice of a supercell: 2 s on 16 vCPUs (AMD EPYC).", "r²SCAN single point, 18 runs (spin-polarised): from 26 s (18 atoms, 576 k-points) to 17 min (54 atoms, 192 k-points) on 16 vCPUs, summing to 78 min.", "r²SCAN relaxation in a fixed cell, 11 runs (54 atoms, 3×3×3 k-mesh, spin-polarised): from 35 s (5 steps) to 11 min (6 steps) on 16 vCPUs, summing to 56 min.", "Together these used 36 vCPU-hours.", "Its runs, timed or not, include those on the perfect crystal, but not any shared ones behind its elements' energies and its competing phases."]}}